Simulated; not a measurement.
{"compound": "Co(C8H12P)(C8H12)", "formula": "C16H24CoP", "g_per_mol": 306.3, "ligands_with_charges_guessed_from_their_bond_lengths": {"C8H12P": "Cc1[p-]c(C)c(C)c1C, bound by 4 C and 1 P", "C8H12": "CC1=C(C)C(C)=C1C, bound by 4 C"}, "crystal": "The start is a measured structure (at 293 K, Mutseneck et al., 2004, doi:10.1021/om0495832; COD 4061165). As it's used here, it's in P2_1/c and is made of molecules, with 4 C16H24CoP in a primitive cell.", "method": "Plane-wave PAW DFT in VASP 6.6.1, at 520 eV, without spin–orbit coupling. rev-vdW-DF2 relaxed the crystal, with its cell and in its starting symmetry unless a mode at Γ proved clearly unstable, and the free molecule. r²SCAN-D4, r²SCAN+rVV10 and, in all but the dearest crystals, PBE0-D4 are single points on those structures. The compound is taken to stay this crystal and to evaporate whole: melting, other crystal forms, the loss of a ligand and decomposition weren't calculated, so a value doesn't show that it can be sublimed. Each molecule is in a cube that keeps it over 9 Å from its images, with a dipole correction. The crystal's k-mesh is 2×2×1 for its energies, in a primitive cell of 9.7×11.2×14.6 Å, and repeats over at least 10.5 Å for its relaxation. PBE0's exact exchange is cut off at 7 Å in both phases. No larger or smaller molecule was tried in the vapour. Its vibrations weren't calculated, so it has no vapour pressure, and the crystal's stability is untested.", "known_errors": ["In a check against measurements, rev-vdW-DF2 met our marks for enthalpies and temperatures, but missed our mark for changes between like compounds. They're mostly halides, carbonyls, cyclopentadienyls and β-diketonates, with no amide or alkoxide. Some vibrations, single points and gases' shapes were redone after its first scores.", "On 69 measured crystals the enthalpy's mean error was 13% in rev-vdW-DF2, 13% in r²SCAN-D4, 19% in r²SCAN+rVV10 and 11% in PBE0-D4, with biases of +8%, +3%, +17% and +3%. Part of that is the measurements', as two of one compound differ by 13% on average, in the 39 that have several. In rev-vdW-DF2 the change between 92 like pairs was off by 14 kJ/mol (81% of its mean size), with the right sign in 40 of the 53 changes of 10 kJ/mol or more.", "On 29, the kelvins at which a measured pressure is reached were off by 8%, 12%, 8% and 12%, in that order of methods, and the pressures by a mean 1.0, 1.6, 1.0 and 1.7 powers of ten. For the 16 metal-organics, hypothetical packings included, log10 of the calculated pressure over the measured one averaged +1.2, +1.9, +0.1 and +2.4, and 9 M(acac)3's entropies of sublimation were 12 to 20% too high, which r²SCAN+rVV10's high enthalpies offset.", "Hypothetical packings were off by 24% in 25 enthalpies and 15% in 6 temperatures, in rev-vdW-DF2. The worst temperature, ZrBr4's, was off by -44%.", "A second DFT program, our DFT code, repeated 44 early crystals' static energies on the same structures. It differed by a mean 1.5% in r²SCAN+rVV10, but was always lower in rev-vdW-DF2: by 4 to 7% for compounds with carbon, and by up to 18% for halides.", "In small crystals, 680 eV (six tested) or finer grids (five) moved the static energies by 0.6% at most. Another 3 Å on the least vacuum and the mesh's least repeat (eleven) moved them by up to 0.3%, or 2% in SbI3. A larger cell for the vibrations moved six crystals' entropies by up to 1.6%, and their lowest optical modes by up to 7%, but in 39 whose first cell had forces of over 0.04 eV/Å it moved the entropy by up to 6%, and in 17 of those a low mode by 10 to 58%. ", "For a random 30 early molecules of over 35 atoms, a longer search of the gas's shapes, from another seed, gained at most 0.6 kJ/mol (0.3% of the static energy). "], "spin": {"net_unpaired_electrons": "0", "about": "No other spin of the crystal's own molecule was calculated."}, "sublimation": [{"change": "Co(C8H12P)(C8H12), crystal → Co(C8H12P)(C8H12), gas", "static_energy_kJ_per_mol": {"rev-vdW-DF2": 111.0, "r²SCAN-D4": 99.0, "r²SCAN+rVV10": 114.2, "PBE0-D4": 95.8, "range": "18.4 kJ/mol, 18% of their mean size"}, "enthalpy_at_298_K_kJ_per_mol_guessed_as_2RT_less": {"rev-vdW-DF2": 106.1, "r²SCAN-D4": 94.1, "r²SCAN+rVV10": 109.2, "PBE0-D4": 90.8, "range": "18.4 kJ/mol, 18% of their mean size"}}], "parts_of_the_first_static_energy_kJ_per_mol": {"parting_the_rigid_molecules_in_rev-vdW-DF2": 113.2, "their_relaxing_in_the_gas_in_rev-vdW-DF2": -2.1, "the_D4_term_of_r²SCAN-D4": 64.7, "the_D4_term_of_PBE0-D4": 104.0}, "in_rev-vdW-DF2": {"mean_bonds_Å": {"measured": {"Co–P": 2.276, "Co–C": 2.028}, "relaxed_crystal": {"Co–P": 2.273, "Co–C": 2.021}, "gas": {"Co–P": 2.272, "Co–C": 2.02}}, "crystal": {"density_g_per_cm3": 1.341, "short_contacts_between_molecules_Å": {"C···H": 2.51, "P···H": 3.04, "H···H": 2.41}, "space_group": "P2_1/c", "hall_symbol": "-P 2ybc", "cell_Å_and_degrees": [9.675, 11.153, 14.617, 90.0, 105.835, 90.0], "fractional_sites": "Co 0.7536 0.2104 0.1532; P 0.8188 0.3287 0.2846; C 0.6097 0.4682 0.1445; C 0.0667 0.1756 0.3018; C 0.7936 0.4144 0.0048; C 0.0449 0.2408 0.0902; C 0.5318 0.1885 0.9537; C 0.4447 0.1721 0.1731; C 0.8242 0.9872 0.0421; C 0.7439 0.9727 0.2621; C 0.7434 0.3928 0.1689; C 0.9539 0.2560 0.2410; C 0.8253 0.3651 0.1037; C 0.9441 0.2862 0.1442; C 0.6030 0.1359 0.0482; C 0.5679 0.1296 0.1393; C 0.7250 0.0547 0.0847; C 0.6905 0.0482 0.1760; H 0.5371 0.4432 0.0748; H 0.6350 0.5646 0.1414; H 0.5494 0.4577 0.1979; H 0.0879 0.0959 0.2629; H 0.0345 0.1431 0.3642; H 0.1697 0.2241 0.3288; H 0.8179 0.3495 0.9544; H 0.8590 0.4956 0.0034; H 0.6801 0.4404 0.9774; H 0.0990 0.1579 0.1219; H 0.1295 0.3075 0.0903; H 0.9885 0.2215 0.0154; H 0.4516 0.1256 0.9108; H 0.6100 0.2084 0.9132; H 0.4749 0.2723 0.9611; H 0.4774 0.1903 0.2501; H 0.3993 0.2553 0.1362; H 0.3575 0.1047 0.1591; H 0.7773 0.8992 0.0151; H 0.9278 0.9692 0.0949; H 0.8453 0.0360 0.9817; H 0.6945 0.8824 0.2519; H 0.8613 0.9602 0.2789; H 0.7186 0.0135 0.3242"}, "gas": {"Co(C8H12P)(C8H12)": {"search": "The learned potential OrbMol-v2 relaxed 24 shaken starts, with any groups turned, and no other isomer tried. DFT relaxed the shape that it has in the crystal's start, and the potential's lowest. They ended within 0.3 kJ/mol. One ring was then turned halfway to its next atom and it was relaxed again, which gained under 0.3 kJ/mol, if anything.", "ligand_atoms_at_bonding_distance": "Co has 8 C and 1 P", "dipole_D": 2.37, "structure_Å": "Co -0.058 -0.065 -0.114; P -1.252 -1.093 1.522; C -2.457 1.536 1.309; C 1.346 -2.380 1.623; C 0.415 2.700 1.511; C 2.583 0.467 1.690; C 0.096 2.413 -2.025; C -2.448 -0.062 -2.119; C 2.568 -0.133 -1.821; C 0.028 -2.611 -1.915; C -1.215 0.697 1.416; C 0.542 -1.112 1.560; C 0.110 1.231 1.485; C 1.112 0.200 1.567; C 0.064 0.942 -1.817; C -0.985 -0.078 -1.852; C 1.085 -0.110 -1.732; C 0.038 -1.132 -1.768; H -2.344 2.356 0.581; H -2.713 1.994 2.281; H -3.319 0.929 0.995; H 2.225 -2.349 0.957; H 0.738 -3.249 1.330; H 1.717 -2.567 2.646; H 1.386 2.931 1.048; H 0.451 3.070 2.552; H -0.355 3.284 0.986; H 3.181 -0.358 1.277; H 2.870 0.580 2.751; H 2.882 1.391 1.172; H 0.161 2.663 -3.100; H 0.964 2.873 -1.526; H -0.815 2.893 -1.631; H -2.940 -0.942 -1.678; H -2.922 0.838 -1.697; H -2.655 -0.067 -3.205; H 2.905 -0.163 -2.873; H 2.986 -1.020 -1.317; H 3.015 0.760 -1.357; H 0.103 -2.907 -2.978; H 0.876 -3.072 -1.384; H -0.900 -3.043 -1.510"}}}, "run_times": ["r²SCAN single point on a molecule, to choose its spin, in VASP (42 atoms): 72 s on 16 vCPUs (AMD EPYC).", "rev-vdW-DF2 relaxation of a crystal and its cell in VASP (168 atoms): 1,196 s on 16 vCPUs (AMD EPYC).", "single points on a crystal, up to r²SCAN+rVV10, in VASP (168 atoms): 621 s on 16 vCPUs (AMD EPYC).", "single points on a crystal, up to PBE0, in VASP (168 atoms): 4,746 s on 16 vCPUs (AMD EPYC).", "rev-vdW-DF2 single point on a molecule in its crystal's shape, in VASP (42 atoms): 109 s on 16 vCPUs (AMD EPYC).", "a search of a molecule's shapes, with the learned potential OrbMol-v2 (42 atoms): 80 s on 8 vCPUs (Intel Xeon).", "rev-vdW-DF2 relaxation of a molecule in VASP, 3 runs (42 atoms): 392 to 543 s each on 16 vCPUs (AMD EPYC, Intel Xeon).", "single points on a molecule, up to r²SCAN+rVV10, in VASP (42 atoms): 498 s on 16 vCPUs (AMD EPYC).", "single points on a molecule, up to PBE0, in VASP (42 atoms): 316 s on 16 vCPUs (AMD EPYC)."]}